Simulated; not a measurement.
{"formula": "Ag2GaAl", "space_group": "Pmm2", "property": "relaxed structure and formation energy", "method": {"name": "r²SCAN", "program": "dft", "known_error": "On alloys and other crystals with few anions or none in our tests, it missed measured formation enthalpies by 0.05 eV per atom and volumes by 1.5% on average. Its competing phases and elements may have used any of our builds. Put on one zero, their energies agreed within 0.13 meV per atom in nine of ten, but about one magnetic run in fifty ended in another state."}, "notes": ["A learned potential took the relaxation's first steps, and DFT finished it. No distortion of lower symmetry was looked for, except any that an order of spins or orbitals brings, so the crystal may be unstable against one.", "The hull is built from a list of measured and predicted phases of these elements, in the same method. Most of those were relaxed by a learned potential and then loosely by DFT, which in a few left the potential's cell as it was.", "In our tests the cohesive energies of 22 transition metals missed by 0.4 eV per atom on average, and a compound carries its elements' errors in proportion.", "The states at the Fermi level are averaged over about 0.1 eV.", "A label such as Ag1 counts that element's sites, in the structure's order.", "The formation energy is relative to fcc Ag, α-Ga and fcc Al.", "Our list of phases has no other structure of this formula, so none was compared."], "structure": {"cell": {"a": 2.912, "b": 4.768, "c": 4.779}, "sites": [["Ag", "1a", 0, 0, 0], ["Ag", "1d", 0.5, 0.5, 0.2003], ["Ga", "1b", 0, 0.5, 0.6923], ["Al", "1c", 0.5, 0, 0.5049]], "relaxed_in": "r²SCAN", "before_relaxation": {"source": "a calculated one from the Alexandria database", "space_group": "Pmm2", "cell": {"a": 2.981, "b": 4.81, "c": 4.803}, "sites": [["Ag", "1a", 0, 0, 0], ["Ag", "1d", 0.5, 0.5, 0.2051], ["Ga", "1b", 0, 0.5, 0.6963], ["Al", "1c", 0.5, 0, 0.5049]]}}, "values": {"formation_energy_eV_per_atom": -0.005, "energy_above_hull_meV_per_atom": 37, "cohesive_energy_eV_per_atom": 3.05, "band_gap_eV": 0.0, "states_at_fermi_level_per_eV_per_atom": 0.25, "unenhanced_sommerfeld_coefficient_mJ_per_K2_per_mol_of_atoms": 0.58, "density_g_per_cm3": 7.82, "volume_Å3_per_atom": 16.59, "magnetic_order": "none", "dimensions_of_bonding": 3, "is_polar": true, "nearest_neighbours_Å": {"Ag–Ga": 2.77, "Ag–Al": 2.78}, "neighbours": {"Ag1": "4 Al (2 at 2.78 and 2 at 2.82 Å), 2 Ga at 2.80 Å and 6 Ag (2 at 2.91 and 4 at 2.95 Å) [anticuboctahedron]", "Ag2": "4 Ga (2 at 2.77 and 2 at 2.83 Å), 2 Al at 2.79 Å and 6 Ag (2 at 2.91 and 4 at 2.95 Å) [anticuboctahedron]", "Ga": "6 Ag (2 at 2.77, 2 at 2.80 and 2 at 2.83 Å), 2 Ga at 2.91 Å and 4 Al at 2.93 Å [anticuboctahedron]", "Al": "6 Ag (2 at 2.78, 2 at 2.79 and 2 at 2.82 Å), 2 Al at 2.91 Å and 4 Ga at 2.93 Å [anticuboctahedron]"}, "lowest_mixture_of_other_formulas": [{"formula": "Ag3Al", "space_group": "R3", "share_of_atoms": 0.5, "formation_energy_eV_per_atom": -0.064, "structure_is_from": "the Materials Project"}, {"formula": "AgAl", "space_group": "Pmmn", "share_of_atoms": 0.25, "formation_energy_eV_per_atom": -0.043, "structure_is_from": "Alexandria"}, {"formula": "Ga", "share_of_atoms": 0.25}], "energy_above_that_mixture_meV_per_atom": 37}, "notes_on_the_results": {"notes": ["The relaxed crystal is itself among the listed phases, one from Alexandria.", "No lower state came from starting with parallel spins."]}, "run_times": {"relaxation_and_ground_state": ["The learned potential PET-MAD, first guess at the structure, which DFT may not use (4 atoms): 14 s on 4 vCPUs (AMD EPYC).", "r²SCAN single point, 4 runs (4 atoms): from 7 s (504 k-points, light settings) to 13 s (504 k-points, spin-polarised, light settings) on 4 vCPUs (AMD EPYC), summing to 39 s.", "r²SCAN relaxation (4 atoms, 576 k-points, 5 steps): 16 s on 4 vCPUs (AMD EPYC).", "r²SCAN relaxation (4 atoms, 3,200 k-points, 7 steps): 29 s on 16 vCPUs (AMD EPYC).", "r²SCAN single point with band energies (4 atoms, 648 k-points, bands at 508 k-points): 16 s on 4 vCPUs (AMD EPYC).", "Together these used 13 vCPU-minutes."]}}